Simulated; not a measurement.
{"formula": "Zn2TiON2", "space_group": "Cmc2_1", "property": "barrier to an ion's migration", "of": {"ion": "Zn", "charge": 2, "mechanism": "vacancy", "path": "the easiest that leads in all three directions"}, "method": {"name": "r²SCAN in a supercell, on paths from nudged elastic bands in the learned potential PET-MAD", "program": "The DFT code, with UPET 0.3.1 and ASE 3.30 for the paths", "known_error": "For doubly charged ions in crystals without moments we have compared only four barriers with measurements, which plain r²SCAN missed by 0.1 to 0.3 eV, three of them too low."}, "notes": ["The barrier is the least energy, above the lowest form of one isolated vacancy, at which the hops that were found join into one network in three directions. The energy to make the vacancy, its binding to other defects, and zero-point motion are left out.", "The supercell has 72 atoms and repeats every 9.7 Å, with the crystal's lattice held. The vacancy is made by removing Zn²⁺, against a uniform background charge, so no polaron goes with it.", "The potential's own figures and the size corrections come from structures that the learned potential PET-MAD relaxed and DFT didn't. The potential was trained on r²SCAN, and has no notion of charge.", "Each energy has its own size correction, for the strain between the defect and its periodic copies, which the potential finds in a cell of 288 atoms. By a sum over point charges, the charge's interaction with its copies makes the barrier too high by about 1.1 eV divided by the static permittivity, which wasn't calculated.", "The search follows a limited number of forms and hops, and can miss a lower path.", "Fixed settings of the search for hops, unless a run says otherwise: BFGS relaxes the defect's forms to 0.015 eV/Å or for 150 steps, whichever comes first. Each hop is first relaxed halfway along, in up to 5 of the roomiest ways past the atoms in between. Only hops that may bear on a barrier, and a few more, get a band, by one of those ways. Another way gets one only if its middle lies below that band's top, so a lower way can be missed. A band starts with 5 to 9 images between its ends, and has springs of 1 eV/Å² and the improved tangent. FIRE moves it to 0.3 eV/Å or for 25 steps, and then, with its top image climbing and looser limits for the others, to 0.04 eV/Å or for 80 steps. A band that passes a resting place is split there. A top image that hasn't settled is then moved on its own, by BFGS. A hop is given up if its ends relax to other places, if over 0.12 eV/Å is left on its top image, or if an atom jumps over 2.2 Å between images. In a larger cell BFGS relaxes each form and saddle to 0.01 eV/Å or for 110 steps, with a saddle kept from moving along its unstable mode, or along its band if none is found. It counts as lost there if its fastest atom's distance to one of its 4 nearest neighbours changes by over 0.3 Å. Any band still running 120 minutes into the search is stopped, and so is any relaxation at 180 minutes.", "Fixed settings of the denser bands in PET-MAD: up to 12 hops that still have no saddle, and may decide the easiest path or the barrier that was asked for, get such bands from two starts, and keep the lower. Those have 7 to 35 images between their ends, whatever number the run has set, and springs of 5 eV/Å². FIRE moves them whole for up to 250 steps, and only then do their top images climb, by BFGS. They are given up 220 minutes into the search, and in this potential the search's other two limits on time are 180 minutes longer than usual.", "Fixed settings of DFT's correction of a hop: it takes up to 10 quasi-Newton steps, which start from the potential's force constants and move no atom over 0.2 Å. They end once the next is predicted to change the energy by under 0.02 eV, or 0.06 after the last that is allowed, and that change is added. A saddle whose first forces reach 0.15 eV/Å (rms) is also tested by a step off it, if any step is left.", "The remaining notes are on the crystal's structure and ground state.", "The gap in r²SCAN is typically 20 to 30% too narrow, by our tests."], "caution": "Some of these results are doubtful; see the notes after them.", "structure": {"cell": {"a": 9.656, "b": 5.635, "c": 5.343}, "sites": [["Zn", "8b", 0.1786, 0.1464, 0], ["Ti", "4a", 0, 0.3331, 0.4812], ["O", "4a", 0, 0.3497, 0.8424], ["N", "8b", 0.1566, 0.1797, 0.3675]], "relaxed_in": "r²SCAN", "starting_structure": "a calculated one, made by putting other elements into a structure from the Materials Project or the Crystallography Open Database and relaxing it with the learned potential PET-OMat"}, "values": {"barrier_in_all_three_directions_eV": 1.39, "hops_calculated_in_DFT": [{"between": "two Zn sites", "length_Å": 3.45, "direction": "along a", "saddle_above_the_lowest_form_eV": 1.39}], "neighbours_of_the_moving_ion": {"at_the_limiting_saddle": "1 O at 1.97 Å and 4 N at 2.26 to 2.30 Å", "nearest_other_atom_there": "Ti at 2.61 Å", "nearest_O_there_had_they_not_moved": "1.83 Å", "nearest_O_when_it_is_on_its_lattice_site": "1 at 2.24 Å"}, "size_correction_in_the_barrier_eV": -0.17, "by_the_learned_potential_alone": {"barrier_in_all_three_directions_eV": 1.23, "energies_along_the_limiting_hop_without_size_correction_eV": [0.0, 0.38, 0.92, 1.26, 1.4, 1.26, 0.92, 0.38, 0.01], "limiting_hop_bows_by_Å": 0.4}}, "ground_state": {"method": "r²SCAN", "program": "dft", "energy_above_hull_meV_per_atom": 18, "magnetic_order": "none"}, "notes_on_the_results": {"notes": ["The path also needs 2 other kinds of hop, with lower saddles, which this calculation left to the potential.", "On the potential's vacancy and saddle, r²SCAN found forces of 0.16 eV/Å (rms). Relaxing them in r²SCAN moved atoms by up to 0.09 Å. That took 1 step for the vacancy and 2 steps for the saddle.", "Of 6 candidate hops, the potential has a finished band for 4. With no correction for the cell's size, it has the limiting hop's top at 1.40 eV. The lowest hops that this calculation left to the potential are one of 3.14 Å in the bc plane, with its top at 0.64 eV; one of 3.23 Å, at 0.87 eV; one of 3.14 Å in the ab plane, at 1.14 eV. Those with no finished band include one of 4.66 Å, whose roughly relaxed middle lies at 2.87 eV.", "The easiest path, which crosses the crystal along c, takes 0.55 eV, by a calculation that rests partly on structures which only the potential relaxed.", "In the supercell the potential has 0.64 eV for the saddle that limits its own easiest path, and on the same structures, with no atom moved, a second potential, PET-OMat, has 0.53 eV."]}, "run_times": {"this_property": ["The learned potential PET-MAD, relaxations and nudged elastic bands for a vacancy's hops, then single points of the smaller cell in PET-OMat (71 atoms, at least 4 paths, minima and saddles relaxed again with 287 atoms): 2.1 min on 16 vCPUs (Intel Xeon).", "The learned potential PET-MAD, finite-difference Hessian to precondition DFT's steps, 2 runs (71 atoms): 47 to 60 s each on 4 vCPUs.", "r²SCAN single point, 6 runs (71 atoms, 1 k-point, charged cell): 19 to 31 s each on 4 vCPUs (Intel Xeon), summing to 2.6 min.", "Together these used 52 vCPU-minutes."]}}